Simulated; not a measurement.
{"formula": "GdRuCu", "space_group": "Imma", "property": "Mössbauer parameters", "of": {"nucleus": "99Ru"}, "method": {"name": "r²SCAN", "program": "dft", "known_error": "In our tests its isomer shifts missed 11 measured ones by 0.06 mm/s on average, of a range of 1.9."}, "notes": ["The parameters are for atoms at rest. Velocities are for the γ ray of 89.4 keV. The coupling is eQVzz, for the excited level's tabulated quadrupole moment Q of +231 mb (Stone, IAEA, INDC(NDS)-0833, 2021).", "The hyperfine field rests on the calculated magnetic order, leaves out its orbital and dipolar parts, which can be as large, and isn't given as a value. In our tests on two oxides, with parallel spins, it was 0.9 and 2.9 times the measured one.", "The isomer shift is against Ru metal, from the density at the nucleus by a straight line that is fitted to the measured shifts of 11 sites. Four of those are complex ions, which we calculated in salts of our own choice. We haven't compared this nucleus's calculated couplings with measured ones.", "Spin–orbit coupling is left out, which can move the gradients at and beside Gd. In our tests it moved some heavy elements' by next to nothing, and Bi's in Bi₂Se₃ by over half.", "The gradients are those of the magnetic state, whose order, uneven filling of the orbitals or slight distortion can give a site a gradient or an asymmetry that the structure's symmetry forbids.", "The remaining notes are on the crystal's structure and ground state.", "r²SCAN can choose the wrong magnetic order in a metal."], "values": {"sites": {"Ru": {"isomer_shift_mm_per_s": 0.04, "quadrupole_coupling_mm_per_s": -0.35, "Vzz_1e21_V_per_m2": -4.55, "asymmetry": 0.02, "Vzz_axis": "at 60° to its shortest bond (to Ru)", "contact_hyperfine_field_T": null}}}, "structure": {"cell": {"a": 5.081, "b": 5.188, "c": 7.797}, "sites": [["Gd", "4e", 0, 0.25, 0.6278], ["Ru", "4a", 0, 0, 0], ["Cu", "4c", 0.25, 0.25, 0.25]], "relaxed_in": "r²SCAN", "starting_structure": "a guess, made by putting other elements into another crystal's structure, and relaxing or resizing it with learned potentials"}, "ground_state": {"method": "r²SCAN", "program": "dft", "energy_above_hull_meV_per_atom": 0, "magnetic_order": "ferromagnetic"}, "notes_on_the_results": {"notes": ["At Ru the calculation gives a contact hyperfine field of −5.0 T, counted as positive along the crystal's net spin moment.", "By Löwdin's projections, Ru's d orbitals hold 7.46 electrons, and dxy + dx²−y² − (dxz + dyz)/2 − dz² is +0.11, with z along the axis of Vzz. These counts move charge from anions to cations, so they compare only between sites with like neighbours, and to about 0.03 electron. A positive imbalance makes Vzz more positive, but uneven p orbitals, which aren't counted, often outweigh it."]}, "run_times": {"this_property": ["r²SCAN single point with electric field gradients, 2 runs (6 atoms, spin-polarised): 2.0 min (1,944 k-points) and 4.8 min (3,840 k-points) on 16 vCPUs (Intel Xeon).", "r²SCAN single point (6 atoms, 1,024 k-points, spin-polarised): 1.9 min on 16 vCPUs (Intel Xeon).", "Together these used 2.3 vCPU-hours."]}}